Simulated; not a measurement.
{"step": "Co(Me-amd)2* → Co(Me-amd)* + Me-amd*", "abbreviations": {"Me-amd": "N,N'-dimethylacetamidinate, C4H9N2"}, "face": "CoAl(110)", "about": "Part of a network of reactions for the thermal atomic layer deposition of CoAl on itself. The slab was cut from the crystal at rev-vdW-DF2's lattice (a = 2.839 Å), and is 6.2 Å thick, with its lowest 50% of atoms held and Al and Co outermost. It's the face that NiAl and RhAl have lowest in rev-vdW-DF2, and its surface energy is 5% above that of CoAl's own lowest, (210), at the middle of the film's range of chemical potentials. In rev-vdW-DF2's tests of this slab with Cl, CO and an adatom, a finer k-mesh than the energies' moved an energy of adsorption by up to 0.02 eV (0.8%), a wider cell (where the site was the same) by 0.006 eV (0.3%), and more held layers by 0.04 eV (1.9%), where the percentages are of those energies' mean size. The clean slab has no moment in rev-vdW-DF2, but r²SCAN+rVV10 has a magnetic state that is 41 meV an atom lower, which isn't used.", "method": "Plane-wave PAW DFT in our DFT code. rev-vdW-DF2 made the structures and vibrations, from starts that learned potentials proposed, and r²SCAN+rVV10, optB88-vdW and RPBE are single points on those structures. optB88-vdW is close kin to rev-vdW-DF2, so their agreement shows little, and RPBE has no dispersion, so it binds large fragments too weakly. A star marks what is adsorbed. Each fragment is alone in its cell on a clean face, where a film that grows is crowded and rough. Energies are electronic, with no zero-point energy unless they say so. The slab is Al56Co56, with its lowest 56 atoms held, in a cell of 1.60 nm² by 25 Å, with a dipole correction. Its k-mesh is 2×2 shifted for structures and 2×2 shifted for energies, which are extrapolated from a Gaussian smearing of 0.2 eV. Each energy had a search for lower electronic states. rev-vdW-DF2's also tested for a magnet, and the other methods have spin only where it found one. Wavenumbers are with the slab held still, so by the reduced mass the stretch of a bond to one of its atoms is too low, by up to about half where that atom is much the lighter. Reactants and products are each at their lowest found, and apart, from runs that aren't among those timed here. For a metal complex that any cycle doses, a whole silane, H2, O2, O3 and N2O, that is only among the forms in which it lands from the gas. Free molecules and solids were relaxed in rev-vdW-DF2 too, in cells and meshes of their own, and each method has one cutoff for them and the slab. Atoms count as bonded within 1.22 times the sum of their covalent radii plus 0.1 Å, and hollows of different stacking aren't told apart.", "search": "The learned potential PET-MAD began 32 scans, and refined the lowest, which it also tried at 24 other places. Another learned potential climbed from 32 copies of the lowest tops. DFT tried 1 of the lowest paths, and a lower one may exist. Moves between sites and conformers are taken to be faster than the step. One calculator jumped between all these structures, which is the likely cause of any warning on its trajectory's energy.", "known_errors": ["Against 15 barriers of small molecules on Ru, Rh, Ir and NiAl, derived from measurements (three are those of functionals that match molecular beams, one of them RPBE), the mean absolute error was 0.41 eV (46% of the mean size) in rev-vdW-DF2, 0.50 (55%) in r²SCAN+rVV10, 0.35 (39%) in optB88-vdW and 0.16 (18%) in RPBE. On average rev-vdW-DF2 put the 7 from the gas 0.56 eV (77%) too low, the 5 splittings on the surface 0.29 eV (31%) too low and the 3 recombinations 0.28 eV (22%) too high. In rev-vdW-DF2, 29 differences between them of over 0.2 eV (0.87 on average) were 58% off, and 86% had the right sign. So rev-vdW-DF2 missed our pass mark (0.2 eV and 25%, with differences under 50% off and 85% right in sign). RPBE met it. Trends between faces are barely tested. No measured case had a halogen, a precursor or a large ligand, or was on Mo or a silicide.", "In all 26 whole reactions that were checked against tabulated enthalpies (of metal halides, carbonyls and RuO₄), all four methods put the way from the gaseous precursor to the film too far uphill, by a mean 1.6 to 1.9 eV a molecule (47% to 57% of the mean size). Their spread doesn't show this error, and how it's shared among the steps is unknown.", "A random 162 steps were searched again on PET-MAD alone, about three times as hard and from another seed. In rev-vdW-DF2 its top was over 0.1 eV lower (about 14% of a typical barrier) in 24, and that much higher in 11. Only 10 of the lower ones were converged saddles that lead to the products, and those were at most 0.5 eV lower.", "As a test of the program alone, VASP made r²SCAN+rVV10 single points on the same structures for 1099 steps of smaller fragments without spin. Its barriers differed from our DFT code's by a mean 0.004 eV (0.6% of their mean size), and by at most 0.03."], "outcome": "The top is a saddle that was converged on DFT's forces, with a negative curvature along its mode. DFT relaxations from its two sides gave the structures before and after it. Those could stop at 0.05 eV/Å, so either may be a shelf and no true minimum. It's the highest point of a path of several stages, not all of which DFT followed. The reactants are still whole on both sides of this saddle, so it only changes how they're bound. A further search went on from there towards the products, and its top lies 0.06 eV lower in rev-vdW-DF2.", "top_above_the_reactants_eV": {"rev-vdW-DF2": 0.42, "r²SCAN+rVV10": 0.54, "optB88-vdW": 0.43, "RPBE": 0.21, "range": "0.33 eV, 83% of their mean size (0.12 eV without RPBE)"}, "top_above_the_free_molecule_eV": {"rev-vdW-DF2": -3.27, "r²SCAN+rVV10": -3.38, "optB88-vdW": -3.17, "RPBE": -0.5, "range": "2.88 eV, 112% of their mean size (0.21 eV without RPBE)", "signs": "agree"}, "reaction_energy_eV": {"rev-vdW-DF2": -0.09, "optB88-vdW": -0.13, "RPBE": -0.66, "signs": "too near zero to tell"}, "rates": {"about": "By transition-state theory, at kT/h over the highest in free energy of the top and the two sides, with no tunnelling, diffusion or count of equivalent paths. Where two fragments meet, a constant is per site, and is to be multiplied by both coverages. The adsorbate's atoms vibrate harmonically on a rigid slab, with imaginary modes and those under 50 cm⁻¹ raised to that, which understates the entropy of what is loosely bound.", "°C": [200, 300, 400], "forward": {"rev-vdW-DF2_zero_point_change_to_the_top_eV": -0.04, "rev-vdW-DF2_prefactor_over_the_top_at_300_°C_per_s": "2.8e+12", "log10_rate_constant_per_s": {"rev-vdW-DF2": [8.3, 9.1, 9.6], "r²SCAN+rVV10": [7.0, 8.0, 8.7], "optB88-vdW": [8.2, 9.0, 9.5], "RPBE": [10.6, 11.0, 11.2], "range": [3.6, 3.0, 2.5], "range_without_RPBE": [1.3, 1.1, 0.9]}}, "backward": {"rev-vdW-DF2_zero_point_change_to_the_top_eV": 0.01, "rev-vdW-DF2_prefactor_over_the_top_at_300_°C_per_s": "5.2e+11", "log10_rate_constant_per_s": {"rev-vdW-DF2": [6.2, 7.1, 7.8], "r²SCAN+rVV10": [6.1, 7.1, 7.8], "optB88-vdW": [5.7, 6.7, 7.4], "RPBE": [2.3, 4.0, 5.1], "range": [3.9, 3.1, 2.7], "range_without_RPBE": [0.5, 0.4, 0.4]}}, "from_the_gas": {"about": "Of an ideal gas that is trapped at every collision, and then either leaves or takes this step, on 15 sites a nm².", "collisions_per_site_and_s_at_10_Pa": [5300.0, 4800.0, 4500.0], "log10_chance_per_collision": {"rev-vdW-DF2": [0.0, 0.0, 0.0], "r²SCAN+rVV10": [0.0, 0.0, 0.0], "optB88-vdW": [0.0, 0.0, 0.0], "RPBE": [-7.0, -7.8, -8.3], "range": [7.0, 7.8, 8.3], "range_without_RPBE": [0.0, 0.0, 0.0]}}}, "in_rev-vdW-DF2": {"apart": {"Co(Me-amd)2*": "Co to 1 Al; N to 1 Co (×4)", "Co(Me-amd)*": "Co to 2 Al and 2 Co; N to 1 Al and 1 Co", "Me-amd*": "N to 1 Co (×2)"}, "along_the_path": {"before": {"eV_against_the_top_on_the_structures_mesh": -0.18, "parting_Co1–N21_Å": 2.03, "bonded": "Co to 2 Al and 1 Co; N to 1 Co (×3); N to 1 Al"}, "top": {"eV_against_the_top_on_the_structures_mesh": 0.0, "parting_Co1–N21_Å": 2.01, "bonded": "Co to 2 Al and 1 Co; N to 1 Co (×3); N to 1 Al"}, "after": {"eV_against_the_top_on_the_structures_mesh": -0.99, "parting_Co1–N21_Å": 1.9, "bonded": "Co to 2 Al and 2 Co; N to 1 Co (×4)"}}, "at_the_top": {"bonds_to_the_slab_Å": {"Co1–Al(s)": [2.42, 2.5], "Co1–Co(s)": [2.6], "N6–Co(s)": [1.97], "N12–Co(s)": [1.99], "N21–Co(s)": [1.98], "N27–Al(s)": [2.1]}, "own_bonds_Å": {"Co1–N6": 1.94, "C2–N6": 1.47, "Co1–C7": 2.13, "N6–C7": 1.38, "C7–C8": 1.51, "C7–N12": 1.37, "N12–C13": 1.47, "Co1–N21": 2.01, "C17–N21": 1.47, "Co1–C22": 2.02, "N21–C22": 1.38, "C22–C23": 1.5, "Co1–N27": 2.06, "C22–N27": 1.37, "N27–C28": 1.47}, "bader_charge_e": -1.16, "bader_charges_e": {"Co1": 0.18, "C2": 0.29, "N6": -1.06, "C7": 0.75, "C8": 0.03, "N12": -1.04, "C13": 0.3, "C17": 0.29, "N21": -1.04, "C22": 0.74, "C23": 0.03, "N27": -1.22, "C28": 0.3}, "work_function_eV": {"clean": 5.01, "with_it": 3.4}, "d_band_centre_of_the_bonded_atoms_when_clean_eV": -0.72, "moment_of_the_cell_μB": 0.97, "largest_move_of_a_slab_atom_Å": 0.21, "wavenumbers_cm-1": "153i 61 84 89 101 105 114 127 132 162 170 190 192 216 220 233 245 259 271 277 306 313 343 365 384 403 408 413 458 491 507 514 516 569 600 755 761 922 935 988 993 1008 1011 1066 1077 1080 1085 1089 1092 1094 1105 1119 1123 1303 1308 1316 1332 1355 1361 1384 1386 1390 1395 1409 1410 1415 1419 1424 1426 1434 1441 1447 1448 1458 1466 2853 2862 2895 2901 2922 2935 2937 2951 2959 2966 2966 2977 2992 2995 3005 3006 3070 3075", "structure_Å": "Co1 0.00 0.00 1.85; C2 -0.59 2.77 2.70; H3 0.30 3.17 2.20; H4 -1.36 3.56 2.72; H5 -0.32 2.50 3.73; N6 -1.07 1.61 1.92; C7 -1.85 0.71 2.61; C8 -2.30 1.03 4.03; H9 -2.66 2.08 4.05; H10 -3.14 0.40 4.33; H11 -1.50 0.94 4.77; N12 -2.49 -0.26 1.88; C13 -2.99 -1.38 2.69; H14 -2.75 -2.33 2.18; H15 -2.51 -1.44 3.68; H16 -4.09 -1.33 2.79; C17 0.57 -2.81 2.69; H18 0.11 -2.52 3.64; H19 -0.21 -3.25 2.05; H20 1.34 -3.58 2.86; N21 1.14 -1.65 1.97; C22 1.67 -0.66 2.78; C23 2.15 -0.90 4.19; H24 3.25 -0.83 4.19; H25 1.77 -0.14 4.89; H26 1.87 -1.89 4.55; N27 1.98 0.50 2.11; C28 2.50 1.60 2.93; H29 1.90 1.78 3.83; H30 2.50 2.52 2.32; H31 3.54 1.38 3.22; Al(s) 1.57 0.78 0.07; Al(s) -0.89 -0.99 -0.17; Co(s) -0.87 1.55 -0.04; Co(s) -3.13 -0.07 0.01; Co(s) 1.42 -1.74 0.01"}}, "notes": ["Whatever has over nine atoms other than H is in a wider cell than the rest. Each energy is taken against its own cell's clean slab."], "doubts": ["Some of these results are doubtful; see the notes after them."], "notes_on_the_results": {"doubts": ["Co(Me-amd)* has a moment, but r²SCAN+rVV10 would make the whole slab a magnet. So that method ran without spin, and its energy includes rev-vdW-DF2's change with spin, of -0.36 eV.", "The top has a moment, but r²SCAN+rVV10 would make the whole slab a magnet. So that method ran without spin, and its energy includes rev-vdW-DF2's change with spin, of -0.01 eV.", "Each method takes the free molecule at its own lowest spin, with 1 unpaired electron in rev-vdW-DF2, but 3 in r²SCAN+rVV10. On the surface they all began from rev-vdW-DF2's spin, so one that favours another may bind it too weakly, by up to several tenths of an eV."]}, "run_times": ["a search for a fragment's poses with the learned potential PET-MAD (143 atoms): 2,549 s on 16 vCPUs (AMD EPYC).", "a search for a step's saddles with the learned potential PET-MAD, 2 runs (143 atoms): 3,014 to 3,863 s each on 16 vCPUs (Intel Xeon).", "rev-vdW-DF2 search for a saddle and its ends in our DFT code, with the learned potential PET-MAD choosing the steps, 2 runs (143 atoms): 3,227 to 5,776 s each on 16 vCPUs (AMD EPYC, Intel Xeon).", "rev-vdW-DF2 relaxation of a slab in our DFT code (112 atoms): 90 s on 16 vCPUs (AMD EPYC).", "rev-vdW-DF2 single point on a slab in our DFT code, with a search for lower electronic states, 4 runs (112 to 143 atoms): 39 to 1,144 s each on 16 vCPUs (AMD EPYC, Intel Xeon).", "r²SCAN+rVV10 single point on a slab in our DFT code, with a search for lower electronic states, 2 runs (112 to 143 atoms): 229 to 340 s each on 16 vCPUs (AMD EPYC, Intel Xeon).", "optB88-vdW single point on a slab in our DFT code, with a search for lower electronic states, 2 runs (112 to 143 atoms): 59 to 2,882 s each on 16 vCPUs (AMD EPYC, Intel Xeon).", "RPBE single point on a slab in our DFT code, with a search for lower electronic states, 2 runs (112 to 143 atoms): 37 to 864 s each on 16 vCPUs (AMD EPYC).", "searches for saddles and their ends with a learned potential, and not DFT (143 atoms): 15 s on one shared H100.", "rev-vdW-DF2 force constants of an adsorbate by finite differences in our DFT code, 6 runs (143 atoms): 1,416 to 4,305 s each on 16 vCPUs (AMD EPYC, Intel Xeon)."]}